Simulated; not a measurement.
{"formula": "Hf4NiCuSb2", "space_group": "Pm", "property": "Bader charges", "method": {"name": "r²SCAN, with Bader's analysis of the density", "program": "our DFT code", "known_error": "In our tests on over 100 crystals, our DFT code's and VASP's mean charges of an element differed by 0.01 e in the median, and by about 0.3 e at most, in perchlorates, where our DFT code's match a calculation with all the electrons."}, "notes": ["A Bader charge is not an oxidation state: in a salt it's usually smaller, and in an alloy it also counts how the atoms share the space.", "Our own script averages the atoms' charges, and gives any maximum of the density on a bond between two like atoms of a non-metal or metalloid to those atoms.", "Electrons between the atoms, as in an electride, count as an atom's unless the density has a maximum there.", "The values leave out spin–orbit coupling."], "caution": "The crystal's structure or ground state is in some doubt; see the notes after the results.", "values": {"mean_charges_e": {"Hf": 1.42, "Ni": -1.54, "Cu": -1.37, "Sb": -1.38}, "mean_basin_volumes_Å3": {"Hf": 15.8, "Ni": 18.6, "Cu": 18.7, "Sb": 27.3}}, "structure": {"cell": {"a": 5.573, "b": 3.796, "c": 7.756, "beta": 109.02}, "sites": [["Hf", "1a", 0, 0, 0], ["Hf", "1a", 0.4295, 0, 0.4798], ["Hf", "1b", 0.0631, 0.5, 0.6559], ["Hf", "1b", 0.4856, 0.5, 0.1171], ["Ni", "1a", 0.3662, 0, 0.8515], ["Cu", "1b", 0.1189, 0.5, 0.2737], ["Sb", "1a", 0.8587, 0, 0.3503], ["Sb", "1b", 0.626, 0.5, 0.7773]], "relaxed_in": "r²SCAN", "starting_structure": "a calculated one from the Open Quantum Materials Database"}, "ground_state": {"method": "r²SCAN", "program": "our DFT code", "energy_above_hull_meV_per_atom": 45, "magnetic_order": "antiferromagnetic", "kind_of_order_is_decided_in_this_method": false}, "notes_on_the_results": {"notes": ["The remaining notes are on the crystal's structure and ground state.", "The magnetic order is undecided, since the lowest states are too close to rank with confidence. DFT often gives a metal weak moments that the real one lacks, so this one's may not be real."]}, "run_times": {"this_property": ["Our DFT code, r²SCAN single point with Bader charges (16 atoms, 320 k-points, spin-polarised): 3.6 min on 16 vCPUs (AMD EPYC)."]}}